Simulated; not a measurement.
{"formula": "CuMg2TeO6", "space_group": "P1", "property": "electronic permittivity and Born charges", "method": {"name": "HSE06 perturbation theory, with the ions held, on the structure from r²SCAN, in its magnetic order", "program": "dft", "known_error": "In our tests of HSE06 on 15 magnetic insulators, beside four in which it gave no value or didn't finish, the electronic permittivity was typically 6% from the measured one, and no crystal's mean error was much over 10%, except in two compounds of Eu, whose values were 20 and 51% too high."}, "notes": ["The indices and the reflectance, at normal incidence, hold well below the gap and above the vibrations, and the polarisability is by Clausius and Mossotti's relation. A single permittivity is a mean over directions, and the single index and the reflectance follow from the mean electronic permittivity. The principal indices are listed lowest first, and the birefringence is their spread.", "Tensors have x along a and y in the plane of a and b, and a Born tensor is that of the atom at its site's listed position, with a row for each direction of the field. An element's sites are numbered in the structure's order.", "The structure's stability wasn't tested in HSE06.", "The values leave out spin–orbit coupling.", "The remaining notes are on the crystal's structure and ground state.", "r²SCAN can choose the wrong magnetic order, or give one to a crystal that really has none."], "caution": "Some of these results are doubtful; see the notes after them.", "values": {"electronic_permittivity": 3.67, "refractive_index": 1.92, "principal_refractive_indices": [1.861, 1.936, 1.949], "birefringence": 0.087, "reflectance_below_the_gap": 0.099, "electronic_polarisability_Å3_per_formula_unit": 12.0, "electronic_permittivity_tensor": [[3.73, 0.05, -0.04], [0.05, 3.55, 0.13], [-0.04, 0.13, 3.73]], "born_charges_e": [{"site": "Cu", "mean": 2.34, "tensor": [[2.42, 0.47, -0.07], [-0.14, 2.07, 0.23], [-0.18, 0.21, 2.52]]}, {"site": "Mg1", "mean": 2.05, "tensor": [[2.12, 0.1, 0], [-0.07, 2.29, 0.05], [-0.04, -0.07, 1.73]]}, {"site": "Mg2", "mean": 2.15, "tensor": [[2.05, -0.19, -0.02], [0.21, 2.12, -0.17], [-0.01, -0.03, 2.29]]}, {"site": "Te", "mean": 5.09, "tensor": [[5.32, -0.74, 0], [0.47, 4.8, 0.34], [0.25, 0.33, 5.15]]}, {"site": "O1", "mean": -1.99, "tensor": [[-2.18, -0.11, -0.63], [-0.2, -1.7, -0.12], [-0.83, -0.13, -2.09]]}, {"site": "O2", "mean": -1.91, "tensor": [[-1.94, 0.37, 0.57], [0.25, -1.9, -0.28], [0.54, -0.21, -1.89]]}, {"site": "O3", "mean": -1.9, "tensor": [[-1.82, -0.09, 0.29], [-0.23, -2.1, 0.27], [0.37, 0.4, -1.78]]}, {"site": "O4", "mean": -1.91, "tensor": [[-1.77, -0.1, 0], [-0.31, -2.04, 0.42], [-0.07, 0.34, -1.92]]}, {"site": "O5", "mean": -1.99, "tensor": [[-2.06, 0.34, 0.4], [0.22, -1.91, -0.42], [0.46, -0.57, -2.0]]}, {"site": "O6", "mean": -1.93, "tensor": [[-2.15, -0.06, -0.54], [-0.2, -1.64, -0.32], [-0.49, -0.27, -2.0]]}]}, "structure": {"cell": {"a": 5.014, "b": 5.212, "c": 5.339, "alpha": 63.74, "beta": 89.63, "gamma": 62.1}, "sites": [["Cu", "1a", 0, 0, 0], ["Mg", "1a", 0.2101, 0.5729, 0.6203], ["Mg", "1a", 0.7401, 0.5412, 0.1491], ["Te", "1a", 0.5146, 0.9749, 0.5315], ["O", "1a", 0.1403, 0.0778, 0.3088], ["O", "1a", 0.2893, 0.1016, 0.7955], ["O", "1a", 0.4429, 0.4131, 0.3395], ["O", "1a", 0.5893, 0.534, 0.7872], ["O", "1a", 0.7903, 0.8087, 0.3119], ["O", "1a", 0.8978, 0.8008, 0.8086]], "relaxed_in": "r²SCAN", "starting_structure": "a calculated one from the Alexandria database"}, "ground_state": {"method": "r²SCAN", "program": "dft", "energy_above_hull_meV_per_atom": 46, "magnetic_order": "antiferromagnetic"}, "notes_on_the_results": {"notes": ["Where the gap without exact exchange is narrow or closed, as it is here, HSE06's electronic permittivity can be far off.", "The remaining notes are on the crystal's structure and ground state.", "Without a U, the gap in r²SCAN of a compound with moments on an open d shell can be several times too narrow."]}, "run_times": {"this_property": ["HSE06 single point (20 atoms, 40 k-points, spin-polarised): 1.9 min on 16 vCPUs (Intel Xeon).", "HSE06 DFPT permittivity and Born charges with their ground state (20 atoms, 40 k-points, further k-points of its own for the field's response, spin-polarised): 9.0 min on 32 vCPUs (Intel Xeon).", "Together these used 5.3 vCPU-hours."]}}